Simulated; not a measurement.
{"formula": "BiB3O6", "space_group": "P2_1/c", "property": "phonon spectrum", "method": {"name": "harmonic phonons by finite displacements in r²SCAN", "program": "The DFT code for the forces and phonopy 4.13 for the interpolation, with our own scripts for the force constants and sums", "known_error": "In our tests of r²SCAN on insulators without moments, the highest optical frequency at Γ, without any longitudinal shift, was typically 1.3% from the measured one (91 crystals) and the entropy at 298 K 1.2% (62), with nine in ten within about 6 and 4%, but one soft polar mode was 30% too low."}, "notes": ["The force constants are from frozen waves at 12 distinct wavevectors, on a superlattice that is at least 14 Å across.", "The LO–TO splitting is from Born charges and ε∞ found by perturbation theory with r²SCAN.", "The optical frequencies at Γ are without the shift of the longitudinal modes.", "The sums over the modes are given whether or not the crystal survives to each temperature, and leave out anharmonicity and thermal expansion.", "An instability between the calculated wavevectors could be missed, as could a weak one to a uniform strain.", "The Debye temperature is that of a Debye spectrum with the same mean frequency, and can lie far from the usual one, which rests on the sound waves.", "The dispersion's lines are in the reciprocal axes of the conventional cell, and run from Γ up to the wave that doubles the primitive cell. A point with * is interpolated, which is least sure for the lowest branches, and can make a real mode imaginary. At ζ = 0 the longitudinal modes have their shift for that direction. Only the lowest and the highest modes are listed, and … stands for the rest.", "Wavevectors q are in the reciprocal axes of the conventional cell.", "The vibrations are calculated without spin–orbit coupling, which can shift them with such heavy atoms.", "The remaining notes are on the crystal's structure and ground state.", "With spin–orbit coupling a gap in r²SCAN is usually too narrow, so it needn't be nearer the real one than the gap without."], "values": {"has_imaginary_modes": false, "highest_frequency_cm-1": 1275, "optical_frequencies_at_gamma_cm-1": [63, 67, 68, 72, 75, 90, 92, 108, 115, 125, 129, 138, 150, 152, 164, 199, 199, 203, 212, 229, 233, 234, 240, 260, 276, 279, 285, 308, 310, 322, 323, 345, 366, 378, 393, 398, 399, 415, 416, 423, 430, 460, 472, 478, 493, 496, 514, 515, 532, 549, 550, 553, 557, 558, 564, 568, 604, 615, 617, 624, 645, 666, 672, 680, 687, 701, 705, 716, 744, 744, 755, 760, 761, 765, 775, 775, 779, 781, 795, 812, 818, 856, 868, 873, 880, 888, 891, 902, 914, 928, 941, 948, 948, 961, 972, 979, 998, 1000, 1016, 1023, 1023, 1027, 1034, 1038, 1045, 1063, 1083, 1093, 1104, 1110, 1110, 1132, 1145, 1147, 1154, 1164, 1187], "highest_longitudinal_frequency_at_gamma_cm-1": 1275, "frequencies_at_zone_boundary_cm-1": {"q = (1/2, 0, 0)": [44, 48, 67, 71, 75, 81, 82, 86, 96, 110, 132, 137, 153, 166, 174, 195, 199, 206, 209, 223, 231, 240, 260, 264, 278, 292, 301, 302, 305, 316, 322, 328, 336, 348, 359, 372, 392, 394, 415, 416, 430, 432, 434, 441, 457, 458, 482, 486, 495, 501, 508, 528, 529, 540, 549, 554, 562, 565, 568, 568, 595, 606, 606, 616, 637, 640, 643, 658, 664, 666, 680, 688, 696, 699, 748, 762, 778, 778, 783, 791, 795, 806, 809, 814, 829, 841, 853, 853, 869, 873, 887, 899, 921, 932, 939, 959, 964, 972, 997, 1003, 1006, 1011, 1017, 1027, 1056, 1070, 1081, 1100, 1102, 1115, 1116, 1121, 1124, 1143, 1154, 1162, 1202, 1207, 1219, 1259], "q = (1/2, 1/2, 0)": [47, 47, 67, 67, 78, 78, 86, 86, 103, 103, 133, 133, 156, 156, 183, 183, 206, 206, 215, 215, 246, 246, 262, 262, 283, 283, 296, 296, 311, 311, 328, 328, 347, 347, 371, 371, 396, 396, 407, 407, 424, 424, 429, 429, 462, 462, 482, 482, 505, 505, 513, 513, 536, 536, 550, 550, 561, 561, 582, 582, 603, 603, 610, 610, 632, 632, 652, 652, 663, 663, 680, 680, 703, 703, 755, 755, 778, 778, 788, 788, 802, 802, 818, 818, 824, 824, 853, 853, 872, 872, 883, 883, 938, 938, 954, 954, 967, 967, 998, 998, 1010, 1010, 1015, 1015, 1069, 1069, 1092, 1092, 1103, 1103, 1118, 1118, 1128, 1128, 1170, 1170, 1195, 1195, 1244, 1244], "q = (0, 1/2, 0)": [47, 47, 50, 50, 69, 69, 78, 78, 96, 96, 118, 118, 131, 131, 153, 153, 161, 161, 184, 184, 219, 219, 233, 233, 252, 252, 270, 270, 283, 283, 302, 302, 322, 322, 346, 346, 392, 392, 395, 395, 409, 409, 432, 432, 473, 473, 483, 483, 511, 511, 527, 527, 537, 537, 549, 549, 569, 569, 598, 598, 611, 611, 647, 647, 656, 656, 693, 693, 700, 700, 723, 723, 753, 753, 762, 762, 776, 776, 780, 780, 788, 788, 814, 814, 861, 861, 876, 876, 894, 894, 906, 906, 948, 948, 960, 960, 968, 968, 993, 993, 1020, 1020, 1025, 1025, 1041, 1041, 1055, 1055, 1081, 1081, 1108, 1108, 1124, 1124, 1136, 1136, 1153, 1153, 1181, 1181], "q = (1/2, 1/2, 1/2)": [52, 52, 67, 67, 82, 82, 83, 83, 97, 97, 131, 131, 155, 155, 197, 197, 214, 214, 215, 215, 245, 245, 256, 256, 287, 287, 303, 303, 309, 309, 311, 311, 345, 345, 357, 357, 392, 392, 411, 411, 431, 431, 443, 443, 473, 473, 488, 488, 508, 508, 514, 514, 541, 541, 554, 554, 568, 568, 579, 579, 603, 603, 611, 611, 632, 632, 634, 634, 671, 671, 678, 678, 712, 712, 735, 735, 770, 770, 781, 781, 813, 813, 815, 815, 833, 833, 850, 850, 868, 868, 890, 890, 939, 939, 955, 955, 972, 972, 974, 974, 1014, 1014, 1020, 1020, 1058, 1058, 1079, 1079, 1124, 1124, 1124, 1124, 1135, 1135, 1168, 1168, 1206, 1206, 1223, 1223], "q = (1/2, 0, 1/2)": [53, 53, 66, 66, 78, 78, 86, 86, 96, 96, 131, 131, 153, 153, 192, 192, 208, 208, 220, 220, 242, 242, 272, 272, 283, 283, 295, 295, 307, 307, 320, 320, 338, 338, 368, 368, 388, 388, 397, 397, 437, 437, 448, 448, 483, 483, 488, 488, 502, 502, 514, 514, 543, 543, 552, 552, 559, 559, 590, 590, 598, 598, 608, 608, 636, 636, 646, 646, 659, 659, 670, 670, 719, 719, 738, 738, 768, 768, 781, 781, 809, 809, 814, 814, 835, 835, 853, 853, 874, 874, 891, 891, 935, 935, 948, 948, 965, 965, 982, 982, 1014, 1014, 1026, 1026, 1056, 1056, 1079, 1079, 1121, 1121, 1124, 1124, 1133, 1133, 1180, 1180, 1192, 1192, 1228, 1228], "q = (0, 1/2, 1/2)": [55, 55, 68, 68, 73, 73, 77, 77, 127, 127, 135, 135, 153, 153, 156, 156, 169, 169, 208, 208, 233, 233, 237, 237, 261, 261, 275, 275, 286, 286, 312, 312, 323, 323, 339, 339, 375, 375, 384, 384, 417, 417, 417, 417, 481, 481, 483, 483, 505, 505, 507, 507, 539, 539, 547, 547, 576, 576, 591, 591, 616, 616, 638, 638, 657, 657, 686, 686, 718, 718, 724, 724, 757, 757, 758, 758, 774, 774, 777, 777, 811, 811, 819, 819, 861, 861, 886, 886, 896, 896, 902, 902, 943, 943, 955, 955, 975, 975, 981, 981, 1002, 1002, 1003, 1003, 1033, 1033, 1052, 1052, 1073, 1073, 1089, 1089, 1119, 1119, 1132, 1132, 1174, 1174, 1236, 1236], "q = (0, 0, 1/2)": [57, 57, 66, 66, 72, 72, 78, 78, 122, 122, 132, 132, 141, 141, 166, 166, 180, 180, 190, 190, 226, 226, 245, 245, 252, 252, 267, 267, 289, 289, 323, 323, 328, 328, 352, 352, 368, 368, 386, 386, 411, 411, 432, 432, 466, 466, 492, 492, 496, 496, 518, 518, 533, 533, 548, 548, 574, 574, 588, 588, 604, 604, 653, 653, 656, 656, 695, 695, 703, 703, 741, 741, 747, 747, 758, 758, 774, 774, 779, 779, 805, 805, 824, 824, 861, 861, 884, 884, 890, 890, 919, 919, 932, 932, 948, 948, 967, 967, 991, 991, 1000, 1000, 1009, 1009, 1029, 1029, 1055, 1055, 1077, 1077, 1083, 1083, 1126, 1126, 1134, 1134, 1167, 1167, 1236, 1236]}, "dispersion_cm-1": {"(ζ, 0, 0)": {"ζ = 0": [0, 0, 0, 63, 67, 68, 72, 76, 90, 92, 108, 115, 125, 129, 140, 152, 164, "…", 1145, 1147, 1164, 1187, 1249], "ζ = 1/4": [46, 46, 68, 71, 74, 77, 88, 92, 94, 96, 128, 129, 142, 150, 164, 173, "…", 1148, 1176, 1183, 1214, 1255], "ζ = 1/2": [44, 48, 67, 71, 75, 81, 82, 86, 96, 110, 132, 137, 153, 166, 174, "…", 1162, 1202, 1207, 1219, 1259]}, "(0, ζ, 0)": {"ζ = 0": [0, 0, 0, 66, 67, 72, 75, 75, 90, 92, 108, 125, 129, 138, 142, 150, 152, "…", 1145, 1154, 1155, 1172, 1187], "ζ = 1/4*": [26, 28, 50, 61, 66, 70, 73, 79, 92, 94, 110, 122, 124, 139, 150, "…", 1139, 1153, 1155, 1175, 1186], "ζ = 1/2": [47, 47, 50, 50, 69, 69, 78, 78, 96, 96, 118, 118, 131, 131, 153, 153, 161, 161, 184, 184, 219, 219, 233, 233, 252, 252, 270, 270, 283, 283, "…", 1108, 1108, 1124, 1124, 1136, 1136, 1153, 1153, 1181, 1181]}, "(0, 0, ζ)": {"ζ = 0": [0, 0, 0, 63, 67, 68, 72, 89, 90, 92, 108, 115, 125, 129, 147, 152, 164, "…", 1145, 1147, 1164, 1187, 1251], "ζ = 1/4*": [39, 46, 63, 64, 69, 70, 73, 73, 105, 106, 121, 123, 132, 133, 155, "…", 1151, 1158, 1158, 1210, 1248], "ζ = 1/2": [57, 57, 66, 66, 72, 72, 78, 78, 122, 122, 132, 132, 141, 141, 166, 166, 180, 180, 190, 190, 226, 226, 245, 245, 252, 252, 267, 267, 289, 289, "…", 1083, 1083, 1126, 1126, 1134, 1134, 1167, 1167, 1236, 1236]}}, "density_of_states": {"bin_width_cm-1": 100, "percent_of_modes": [7, 7, 9, 9, 8, 9, 9, 8, 9, 8, 8, 7, 2]}, "mean_frequency_cm-1": 607, "mean_frequency_by_element_cm-1": {"Bi": 98, "B": 842, "O": 573}, "debye_temperature_of_the_mean_frequency_K": 1164, "widest_gap_cm-1": 0, "zero_point_energy_meV_per_atom": 112.8, "vibrational_free_energy_meV_per_atom": {"50 K": 113, "100 K": 112, "200 K": 106, "298 K": 96, "600 K": 38, "1000 K": -87}, "vibrational_entropy_J_per_K_mol_atoms": {"50 K": 1.0, "100 K": 3.1, "200 K": 7.7, "298 K": 12.2, "600 K": 24.2, "1000 K": 35.3}, "isochoric_heat_capacity_J_per_K_mol_atoms": {"50 K": 1.9, "100 K": 4.4, "200 K": 9.3, "298 K": 13.5, "600 K": 20.3, "1000 K": 23.0}, "isochoric_specific_heat_at_298_K_J_per_g_K": 0.399, "mean_on_site_force_constant_N_per_m": {"Bi": 178, "B": 499, "O": 387}, "rms_displacement_along_one_axis_at_298_K_Å": {"Bi": 0.078, "B": 0.06, "O": 0.07}, "rms_displacement_along_one_axis_at_0_K_Å": {"Bi": 0.032, "B": 0.048, "O": 0.051}, "rms_displacement_by_axis_at_298_K_Å": {"Bi": {"a": 0.071, "b": 0.082, "c": 0.079}, "B": {"a": 0.058, "b": 0.061, "c": 0.062}, "O": {"a": 0.065, "b": 0.073, "c": 0.071}}}, "measured": ["Measured on BiB3O6 (C2): heat capacity 16.9 J/(K·mol of atoms) (323 K).", "Measured on BiB3O6 (C2): heat capacity 169 J/(mol K) (323 K).", "Measured on Bi(BO2)3 (C2): highest zone-centre phonon 1484 cm⁻¹ (single crystal, 300 K, polarized infrared reflectivity)."], "structure": {"cell": {"a": 4.263, "b": 11.713, "c": 7.278, "beta": 91.02}, "sites": [["Bi", "4e", 0.1609, 0.1149, 0.3695], ["B", "4e", 0.2, 0.0926, 0.8687], ["B", "4e", 0.3105, 0.6253, 0.4348], ["B", "4e", 0.319, 0.6614, 0.7941], ["O", "4e", 0.1481, 0.6266, 0.6173], ["O", "4e", 0.1929, 0.5296, 0.3215], ["O", "4e", 0.2117, 0.7223, 0.3246], ["O", "4e", 0.2288, 0.5795, 0.9389], ["O", "4e", 0.3441, 0.1581, 0.7258], ["O", "4e", 0.3559, 0.1162, 0.0411]], "relaxed_in": "r²SCAN", "starting_structure": "a calculated one from the Materials Project"}, "ground_state": {"method": "r²SCAN", "program": "dft", "energy_above_hull_meV_per_atom": 0, "magnetic_order": "none"}, "notes_on_the_results": {"notes": ["The zone's boundary is listed only where a wave doubles the cell. The softest mode there has 97% of its kinetic energy on Bi. Bi moves furthest.", "The spectrum has no gap wider than 6 cm⁻¹.", "The remaining notes are on the crystal's structure and ground state.", "Without spin–orbit coupling, a wide gap in r²SCAN of an oxide of Bi is typically within about 10% of the measured edge of absorption."]}, "run_times": {"this_property": ["r²SCAN single point (40 atoms, 32 k-points): 23 s on 4 vCPUs (AMD EPYC).", "r²SCAN single point, 390 runs: from 9 s (40 atoms, 32 k-points) to 5.1 min (160 atoms, 2×2×2 k-mesh) on 16 vCPUs, summing to 5.2 h.", "r²SCAN DFPT permittivity and Born charges with their ground state (40 atoms, 24 k-points, further k-points of its own for the field's response): 27 s on 16 vCPUs (AMD EPYC).", "phonopy, phonon spectrum and thermal properties from given force constants (40 atoms): 13 s on 4 vCPUs (AMD EPYC).", "phonopy, phonon density of states from given force constants (40 atoms): 6 s on 4 vCPUs (AMD EPYC).", "phonopy, phonon dispersion from given force constants (40 atoms): 2 s on 4 vCPUs (AMD EPYC).", "Together these used 83 vCPU-hours."]}}